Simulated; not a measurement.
{"formula": "NaFe(SeO3)2", "space_group": "Pnma", "property": "band gap and magnetic moments under pressure", "method": {"name": "r²SCAN+U (U = 2.5 eV on Fe), from cells of slightly less and more volume with the shape and atoms relaxed, at 0 K", "program": "dft", "known_error": "In our tests of r²SCAN on nine mostly stiff crystals without moments, the gap's dE/d ln V was on average 1.0 eV from the measured one and its dE/dP 7 meV per GPa, though a soft crystal's error per GPa can be many times that, and those tests say nothing of a magnet's slopes."}, "notes": ["The remaining notes are on the crystal's structure and ground state.", "In our tests on oxides, the gap in r²SCAN with a U missed measured ones by 0.5 eV on average, and was about as often too wide as too narrow.", "r²SCAN+U can choose the wrong magnetic order, or give one to a crystal that really has none."], "caution": "Some of these results are doubtful; see the notes after them.", "values": {"gap_slope_with_pressure_meV_per_GPa": 21.3, "gap_slope_with_log_volume_eV": -1.13, "least_direct_gap_slope_with_log_volume_eV": -0.99, "log_moment_slope_with_log_volume": 0.01, "hydrostatic_bulk_modulus_GPa": 53.0}, "structure": {"cell": {"a": 12.56, "b": 5.383, "c": 7.939}, "sites": [["Na", "4c", 0.1104, 0.25, 0.0129], ["Fe", "4c", 0.3994, 0.25, 0.201], ["Se", "4c", 0.2075, 0.25, 0.4927], ["Se", "4c", 0.4315, 0.25, 0.7883], ["O", "4c", 0.3386, 0.25, 0.4374], ["O", "4c", 0.4795, 0.25, 0.9878], ["O", "8d", -0.0005, 0.0086, 0.8002], ["O", "8d", 0.2111, 0.0022, 0.6268]], "relaxed_in": "r²SCAN+U (U = 2.5 eV on Fe)", "starting_structure": "a calculated one from the Materials Project"}, "ground_state": {"method": "r²SCAN+U", "program": "dft", "energy_above_hull_meV_per_atom": 0, "band_gap_eV": 2.48, "magnetic_order": "antiferromagnetic"}, "notes_on_the_results": {"notes": ["With 2% less and more volume (steps of 0.02 in ln V), and the shape and atoms relaxed, in the same magnetic order, the pressure changes by +1.11 and −1.01 GPa, which is a bulk modulus of 53.0 GPa. Each 1% of volume changes a by 0.46%, b by 0.13% and c by 0.41%.", "The r²SCAN+U gap changes by +23 meV when squeezed and by −22 meV when stretched, so dE/d ln V is −1.13 eV and dE/dP is 21.3 meV per GPa.", "The least direct gap changes by +20 meV when squeezed and by −20 meV when stretched, so its dE/d ln V is −0.99 eV and its dE/dP is 18.7 meV per GPa.", "The integral of the spin density's size, which is 0.50 μB per atom, changes by −0.02% when squeezed and by +0.02% when stretched, so d ln m/d ln V is 0.01.", "Its elastic constants didn't settle whether the structure is mechanically stable, and these results are for it with its symmetry kept.", "A slope of under 1 eV in the volume is within the method's error, so even its sign is unsure."]}, "run_times": {"this_property": ["r²SCAN+U relaxation in a fixed cell, 6 runs (40 atoms, 105 k-points, spin-polarised): from 1.9 min (5 steps) to 4.6 min (6 steps) on 16 vCPUs, summing to 22 min.", "r²SCAN+U single point with band energies, 3 runs (40 atoms, 105 k-points, bands at 35 k-points, spin-polarised): 40 s to 2.2 min each on 16 vCPUs, summing to 4.5 min.", "Together these used 7.0 vCPU-hours."]}}